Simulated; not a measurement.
{"material": "amorphous HfO₂ on monolayer MoTe₂", "family": "amorphous insulators on monolayer channels", "design": {"channel": "MoTe2", "host": "Hf", "guest": null, "share": 0.3, "nitrogen": 0}, "what": "one periodic stack of amorphous HfO₂ and monolayer MoTe₂, with two interfaces", "formula": "Hf45Mo12H8O94Te24", "method": "A stack is periodic, with one perfect trigonal prismatic sheet of 12 formula units between the two faces of a film of the insulator. The film was melted and quenched alone by the learned potential PET-MAD, with every mass set to 25 u, and four hydrogens on each face, which extra anions balance (two H₂O in an oxide). Restraints kept it within 21 Å, the anions apart, and each hydrogen on an anion near its face. That potential, with D3's dispersion, laid the sheet on the film and set the stack's height. Then r²SCAN+rVV10 relaxed its atoms for up to about eight steps at Γ, and r²SCAN at one other k-point lined up the sheet and the film's middle by the potentials at their atoms. The insulator's edges are medians over 6 cells of the glass alone, which PET-MAD quenched and r²SCAN relaxed. They are from PBE0 with 1/ε∞ of exact exchange, in one snapshot of PET-MAD's zero-point and 300 K vibrations. The sheet is cut from the 2H crystal, as r²SCAN+rVV10 relaxes that. Its edges are the free sheet's in HSE06, each moved as spin–orbit coupling moves r²SCAN's. The code is our DFT code, but for the crystal, the spin–orbit shifts and the glass's ε∞, which are VASP's.", "check_against_measurements": {"summary": "This method failed its check, against 20 barriers for holes by photoemission on MoS₂ and WS₂ of one or more layers. A change of insulator was 1.31 eV off (root mean square), where 0.5 was allowed and predicting no change gives 1.28. The values were 1.0 eV off, and the worst, one each of TiO₂ and ZnO, 2.5 eV. Three changes of channel on silica were 0.95 eV off, against 0.57. Six conduction edges by internal photoemission were from 0.4 eV too low to 1.4 eV too high. These figures are from before hydrogen was tethered to the anions in the melt. The channel's gap, which the barrier for electrons subtracts, is unchecked, as are the density, the permittivity and the bonds.", "properties": {}}, "caveats": ["The barriers rest on the dipoles of the film's faces, which the potential and the assumed amount of hydrogen set, and the standard errors leave that out. The potential feels no long-range field, and nothing keeps a film unpolarised. So a stack's barriers are for the film's middle, between faces whose own can differ by 2 eV. An insulator that is grown on a sheet may meet it quite differently, and its screening of the sheet's gap isn't included.", "A stack has a gap if r²SCAN gives it over 0.3 eV at its one k-point. The others are averaged in, and the mean is unsound if they are the majority.", "By our own rule, a cell is partly crystallised if its cations' strongest Bragg peak is over half a perfect crystal's. Glassy ones have 0.15 to 0.4 of it, and some lie between.", "The hybrid's gaps of these glasses can miss those of real films by about 2 eV either way. Silica's is 9.9 eV against a measured 8.9 (Afanas'ev and Stesmans, 2000).", "The quick quench leaves defects in some films, such as molecules of water, or silicon with under four anions."], "this_stack": {"electron_barrier_ev": 1.662, "hole_barrier_ev": 3.198, "r2scan_gap_at_one_k_point_ev": 1.521}, "mean_of_all_stacks": {"electron_barrier_ev": 1.716, "hole_barrier_ev": 3.143, "percent_with_a_gap": 100.0}, "partly_crystallised": false, "strongest_bragg_peak_of_the_cations": 0.247, "closest_pair_across_without_hydrogen": {"atoms": "Te–O", "angstrom": 3.1}, "hydrogens_on_no_anion": 0, "quench_ps": 13.8, "structure_from_learned_potential": {"lattice_angstrom": [[12.271, 0.0, 0.0], [-6.135, 10.627, 0.0], [0.0, 0.0, 24.596]], "sites_fractional": [["Mo", 0.1643, 0.6687, 0.0711], ["Te", 0.8304, 0.3352, 0.9972], ["Te", 0.829, 0.3329, 0.1427], ["Mo", 0.3313, 0.0019, 0.0694], ["Te", 0.9981, 0.6684, 0.9976], ["Te", 0.998, 0.6689, 0.1445], ["Mo", 0.1635, 0.1694, 0.0708], ["Te", 0.8308, 0.833, 0.9972], ["Te", 0.8313, 0.8355, 0.1437], ["Mo", 0.3306, 0.5014, 0.0711], ["Te", 0.9979, 0.1687, 0.9969], ["Te", 0.996, 0.1672, 0.1438], ["Mo", 0.4968, 0.8339, 0.0697], ["Te", 0.1643, 0.5018, 0.9982], ["Te", 0.1628, 0.5009, 0.1436], ["Mo", 0.4974, 0.3342, 0.0706], ["Te", 0.1623, 0.0026, 0.9982], ["Te", 0.1658, 0.0024, 0.1422], ["Mo", 0.6648, 0.6678, 0.0708], ["Te", 0.3309, 0.3351, 0.998], ["Te", 0.3309, 0.3347, 0.1442], ["Mo", 0.8321, 0.0008, 0.0694], ["Te", 0.4975, 0.6666, 0.9976], ["Te", 0.498, 0.669, 0.1434], ["Mo", 0.6626, 0.1675, 0.0693], ["Te", 0.3298, 0.8336, 0.997], ["Te", 0.3321, 0.8365, 0.1431], ["Mo", 0.831, 0.5019, 0.0709], ["Te", 0.4963, 0.1681, 0.996], ["Te", 0.4972, 0.1672, 0.1428], ["Mo", 0.997, 0.8344, 0.0709], ["Te", 0.664, 0.5006, 0.9979], ["Te", 0.6642, 0.5008, 0.1439], ["Mo", 0.9967, 0.3341, 0.0704], ["Te", 0.6636, 0.0003, 0.9967], ["Te", 0.6654, 0.0006, 0.1411], ["O", 0.5104, 0.6487, 0.4507], ["O", 0.0106, 0.3099, 0.3587], ["Hf", 0.9105, 0.2486, 0.5205], ["O", 0.8321, 0.3259, 0.5732], ["Hf", 0.4271, 0.4398, 0.6063], ["O", 0.6176, 0.9901, 0.7246], ["Hf", 0.8385, 0.9156, 0.6385], ["Hf", 0.8457, 0.8311, 0.3767], ["O", 0.1611, 0.2694, 0.2908], ["O", 0.3086, 0.178, 0.3297], ["O", 0.4971, 0.5849, 0.7475], ["O", 0.5187, 0.124, 0.3607], ["Hf", 0.5251, 0.8746, 0.6607], ["O", 0.2318, 0.7822, 0.4335], ["Hf", 0.2973, 0.5359, 0.7257], ["O", 0.0849, 0.7227, 0.6985], ["O", 0.3336, 0.5214, 0.6483], ["Hf", 0.2639, 0.694, 0.3237], ["O", 0.624, 0.1711, 0.5055], ["Hf", 0.7599, 0.5776, 0.633], ["O", 0.8984, 0.5321, 0.6491], ["O", 0.4717, 0.3765, 0.5312], ["O", 0.0359, 0.9788, 0.7157], ["O", 0.2681, 0.9603, 0.8901], ["O", 0.4447, 0.3356, 0.6635], ["O", 0.3916, 0.5433, 0.5421], ["O", 0.8415, 0.2395, 0.4437], ["Hf", 0.6988, 0.2426, 0.6353], ["Hf", 0.2697, 0.8079, 0.7315], ["Hf", 0.1343, 0.1426, 0.5859], ["Hf", 0.1432, 0.0315, 0.4471], ["O", 0.3236, 0.6636, 0.2553], ["O", 0.8549, 0.3452, 0.2744], ["O", 0.5721, 0.299, 0.2935], ["Hf", 0.7649, 0.4815, 0.4187], ["O", 0.8389, 0.6719, 0.4228], ["Hf", 0.689, 0.212, 0.3003], ["O", 0.538, 0.9835, 0.4365], ["O", 0.651, 0.7408, 0.3651], ["O", 0.3969, 0.948, 0.7819], ["Hf", 0.1235, 0.0884, 0.3174], ["Hf", 0.7942, 0.0449, 0.7558], ["O", 0.0699, 0.6324, 0.3049], ["O", 0.3233, 0.1391, 0.7308], ["O", 0.3739, 0.9371, 0.6707], ["O", 0.2008, 0.4192, 0.4511], ["O", 0.763, 0.4703, 0.4989], ["Hf", 0.9167, 0.7415, 0.4968], ["O", 0.58, 0.3933, 0.7985], ["Hf", 0.6618, 0.1767, 0.4229], ["O", 0.7552, 0.877, 0.7796], ["Hf", 0.5144, 0.5561, 0.3837], ["Hf", 0.0024, 0.2702, 0.6593], ["O", 0.3908, 0.7388, 0.7075], ["Hf", 0.9706, 0.5322, 0.5715], ["Hf", 0.3093, 0.3652, 0.4928], ["O", 0.7644, 0.0735, 0.5327], ["O", 0.1647, 0.6945, 0.5871], ["O", 0.9551, 0.5219, 0.4082], ["O", 0.6715, 0.5383, 0.7125], ["O", 0.763, 0.3458, 0.3678], ["Hf", 0.3685, 0.9413, 0.396], ["Hf", 0.2917, 0.0335, 0.817], ["Hf", 0.121, 0.5612, 0.4519], ["O", 0.1854, 0.1114, 0.8169], ["O", 0.801, 0.5262, 0.8709], ["O", 0.1198, 0.1753, 0.3933], ["O", 0.1587, 0.8691, 0.7796], ["O", 0.0289, 0.4424, 0.5128], ["O", 0.6056, 0.595, 0.6005], ["O", 0.2559, 0.3282, 0.5743], ["O", 0.4504, 0.7581, 0.593], ["O", 0.105, 0.9529, 0.2658], ["Hf", 0.1661, 0.1589, 0.7419], ["O", 0.1686, 0.5363, 0.3703], ["Hf", 0.0012, 0.8109, 0.7343], ["O", 0.0809, 0.4785, 0.6227], ["O", 0.841, 0.705, 0.7786], ["Hf", 0.9637, 0.4439, 0.337], ["O", 0.2659, 0.862, 0.326], ["Hf", 0.8214, 0.9521, 0.5069], ["O", 0.8383, 0.7632, 0.6751], ["O", 0.8917, 0.4839, 0.7624], ["O", 0.9573, 0.1285, 0.4749], ["O", 0.2629, 0.6538, 0.506], ["O", 0.1075, 0.4073, 0.7152], ["Hf", 0.7676, 0.5177, 0.7935], ["Hf", 0.271, 0.6046, 0.5842], ["O", 0.6781, 0.4019, 0.6054], ["O", 0.5799, 0.1998, 0.7028], ["O", 0.367, 0.5088, 0.338], ["O", 0.1105, 0.8905, 0.5031], ["O", 0.2014, 0.1723, 0.5014], ["O", 0.8854, 0.6646, 0.5726], ["O", 0.4257, 0.7963, 0.3679], ["Hf", 0.6857, 0.719, 0.7357], ["O", 0.8609, 0.0703, 0.6754], ["O", 0.8545, 0.2919, 0.6822], ["O", 0.9934, 0.1719, 0.7656], ["O", 0.6542, 0.815, 0.679], ["O", 0.7478, 0.7494, 0.5066], ["O", 0.385, 0.937, 0.5343], ["Hf", 0.5745, 0.7011, 0.5393], ["Hf", 0.216, 0.8045, 0.518], ["Hf", 0.4788, 0.4073, 0.7392], ["O", 0.9428, 0.908, 0.454], ["O", 0.0901, 0.9331, 0.3717], ["O", 0.4853, 0.1634, 0.8269], ["O", 0.7621, 0.9473, 0.4234], ["O", 0.0097, 0.2273, 0.5814], ["Hf", 0.6009, 0.3205, 0.5298], ["Hf", 0.0177, 0.5192, 0.7053], ["O", 0.1882, 0.618, 0.7516], ["Hf", 0.9057, 0.1332, 0.3949], ["Hf", 0.3916, 0.1135, 0.6556], ["O", 0.2416, 0.0783, 0.6138], ["O", 0.7344, 0.1381, 0.8018], ["Hf", 0.5719, 0.1014, 0.7695], ["Hf", 0.0697, 0.8099, 0.3115], ["O", 0.8888, 0.7471, 0.3192], ["O", 0.5167, 0.1853, 0.5941], ["Hf", 0.2028, 0.3705, 0.3712], ["O", 0.0271, 0.6473, 0.499], ["O", 0.1245, 0.2004, 0.6642], ["O", 0.3165, 0.0603, 0.4269], ["O", 0.6115, 0.4687, 0.3704], ["O", 0.5875, 0.3003, 0.4391], ["O", 0.9572, 0.9804, 0.5726], ["Hf", 0.5672, 0.9997, 0.5358], ["Hf", 0.5723, 0.8286, 0.4174], ["O", 0.615, 0.0456, 0.6164], ["O", 0.3828, 0.3664, 0.416], ["O", 0.9243, 0.0076, 0.3408], ["O", 0.7404, 0.1208, 0.3557], ["O", 0.2958, 0.3649, 0.751], ["O", 0.7128, 0.8648, 0.5814], ["Hf", 0.4685, 0.2627, 0.3686], ["O", 0.6008, 0.0763, 0.2471], ["O", 0.5891, 0.8558, 0.5001], ["H", 0.2284, 0.3083, 0.2646], ["H", 0.6167, 0.3871, 0.2845], ["H", 0.5405, 0.9889, 0.2519], ["H", 0.3688, 0.6184, 0.2562], ["H", 0.5205, 0.2561, 0.8256], ["H", 0.8757, 0.5581, 0.8926], ["H", 0.0151, 0.2451, 0.7874], ["H", 0.19, 0.8874, 0.8999]]}, "structure_after_r2scan": {"lattice_angstrom": [[12.271, 0.0, 0.0], [-6.135, 10.627, 0.0], [0.0, 0.0, 24.596]], "sites_fractional": [["Mo", 0.0765, 0.5731, 0.072], ["Te", 0.7409, 0.2381, 0.9982], ["Te", 0.7414, 0.2399, 0.1447], ["Mo", 0.2427, 0.9056, 0.0711], ["Te", 0.9092, 0.5712, 0.9998], ["Te", 0.9077, 0.5722, 0.1448], ["Mo", 0.0737, 0.0731, 0.0717], ["Te", 0.7396, 0.7379, 0.9972], ["Te", 0.7405, 0.7374, 0.1453], ["Mo", 0.2407, 0.4032, 0.0718], ["Te", 0.9068, 0.072, 0.9986], ["Te", 0.9065, 0.071, 0.1453], ["Mo", 0.405, 0.737, 0.0716], ["Te", 0.0746, 0.4049, 0.9991], ["Te", 0.075, 0.4052, 0.1453], ["Mo", 0.4074, 0.2377, 0.0724], ["Te", 0.073, 0.9052, 0.9993], ["Te", 0.0723, 0.9029, 0.1427], ["Mo", 0.5755, 0.5722, 0.0711], ["Te", 0.2417, 0.2377, 0.9985], ["Te", 0.2405, 0.2372, 0.1454], ["Mo", 0.7413, 0.9033, 0.0716], ["Te", 0.4067, 0.5708, 0.9985], ["Te", 0.408, 0.5706, 0.1437], ["Mo", 0.5755, 0.0729, 0.0724], ["Te", 0.2411, 0.7388, 0.9977], ["Te", 0.2403, 0.74, 0.145], ["Mo", 0.7409, 0.4044, 0.0714], ["Te", 0.4108, 0.0735, 0.9991], ["Te", 0.4076, 0.0708, 0.1459], ["Mo", 0.904, 0.7366, 0.0709], ["Te", 0.5737, 0.4038, 0.9983], ["Te", 0.575, 0.4057, 0.1447], ["Mo", 0.9069, 0.2384, 0.072], ["Te", 0.5738, 0.9049, 0.999], ["Te", 0.5731, 0.9026, 0.1441], ["O", 0.537, 0.6714, 0.4505], ["O", 0.0347, 0.3341, 0.3594], ["Hf", 0.934, 0.2732, 0.5201], ["O", 0.8556, 0.3465, 0.5745], ["Hf", 0.4485, 0.4639, 0.6059], ["O", 0.6373, 0.013, 0.7241], ["Hf", 0.8604, 0.9401, 0.6385], ["Hf", 0.872, 0.8558, 0.3763], ["O", 0.1839, 0.295, 0.2922], ["O", 0.3341, 0.2058, 0.3303], ["O", 0.5166, 0.6073, 0.7468], ["O", 0.5427, 0.1475, 0.3615], ["Hf", 0.5461, 0.8986, 0.6602], ["O", 0.2551, 0.8065, 0.4344], ["Hf", 0.3176, 0.559, 0.7254], ["O", 0.103, 0.7442, 0.6969], ["O", 0.3557, 0.5452, 0.6479], ["Hf", 0.2905, 0.718, 0.3235], ["O", 0.6476, 0.1949, 0.5057], ["Hf", 0.7807, 0.5998, 0.6326], ["O", 0.9179, 0.5532, 0.649], ["O", 0.4948, 0.4011, 0.5309], ["O", 0.0526, 0.0008, 0.7126], ["O", 0.2674, 0.9706, 0.8874], ["O", 0.4678, 0.3597, 0.6622], ["O", 0.4143, 0.5679, 0.5417], ["O", 0.8651, 0.2636, 0.444], ["Hf", 0.7205, 0.2661, 0.6354], ["Hf", 0.2874, 0.8308, 0.7299], ["Hf", 0.1563, 0.1674, 0.5852], ["Hf", 0.1678, 0.0566, 0.4468], ["O", 0.3579, 0.7014, 0.2556], ["O", 0.8803, 0.3668, 0.2743], ["O", 0.5973, 0.3195, 0.2932], ["Hf", 0.7898, 0.5049, 0.4183], ["O", 0.8634, 0.6951, 0.4232], ["Hf", 0.7137, 0.2325, 0.2993], ["O", 0.5646, 0.0079, 0.437], ["O", 0.6769, 0.7653, 0.3651], ["O", 0.4145, 0.967, 0.7822], ["Hf", 0.1492, 0.1142, 0.3171], ["Hf", 0.8137, 0.0696, 0.7555], ["O", 0.0963, 0.6575, 0.3051], ["O", 0.3452, 0.1674, 0.73], ["O", 0.3943, 0.9629, 0.6704], ["O", 0.2217, 0.442, 0.4519], ["O", 0.7884, 0.4908, 0.4985], ["Hf", 0.9417, 0.7666, 0.4969], ["O", 0.5979, 0.4136, 0.797], ["Hf", 0.6863, 0.2012, 0.4229], ["O", 0.7745, 0.9012, 0.778], ["Hf", 0.539, 0.5804, 0.3826], ["Hf", 0.0235, 0.2947, 0.6583], ["O", 0.408, 0.7608, 0.7042], ["Hf", 0.9925, 0.5561, 0.5712], ["Hf", 0.3326, 0.3895, 0.4926], ["O", 0.7872, 0.097, 0.5318], ["O", 0.1873, 0.7183, 0.5871], ["O", 0.9789, 0.5455, 0.4078], ["O", 0.6905, 0.56, 0.7117], ["O", 0.7872, 0.3683, 0.3675], ["Hf", 0.3944, 0.9653, 0.3962], ["Hf", 0.3076, 0.0535, 0.8174], ["Hf", 0.1445, 0.5856, 0.4515], ["O", 0.2015, 0.1308, 0.8155], ["O", 0.8116, 0.5509, 0.8692], ["O", 0.1455, 0.199, 0.394], ["O", 0.1796, 0.897, 0.7746], ["O", 0.05, 0.467, 0.5126], ["O", 0.6278, 0.618, 0.5999], ["O", 0.278, 0.3533, 0.574], ["O", 0.4741, 0.7841, 0.5915], ["O", 0.1362, 0.9817, 0.2662], ["Hf", 0.1856, 0.1816, 0.7411], ["O", 0.193, 0.5603, 0.3702], ["Hf", 0.0192, 0.8331, 0.7322], ["O", 0.1011, 0.5011, 0.6227], ["O", 0.8598, 0.7288, 0.777], ["Hf", 0.9882, 0.4677, 0.3359], ["O", 0.2917, 0.8861, 0.3274], ["Hf", 0.8451, 0.9766, 0.5067], ["O", 0.8571, 0.7849, 0.6736], ["O", 0.9121, 0.5095, 0.7627], ["O", 0.9819, 0.1534, 0.4749], ["O", 0.2849, 0.6774, 0.5062], ["O", 0.1284, 0.4304, 0.7148], ["Hf", 0.7852, 0.541, 0.7925], ["Hf", 0.2953, 0.6303, 0.5842], ["O", 0.7014, 0.425, 0.6041], ["O", 0.6004, 0.2217, 0.7031], ["O", 0.3902, 0.535, 0.3384], ["O", 0.1342, 0.9155, 0.5034], ["O", 0.2256, 0.1967, 0.5018], ["O", 0.9068, 0.6868, 0.5723], ["O", 0.4486, 0.8187, 0.3699], ["Hf", 0.7049, 0.7422, 0.7351], ["O", 0.8801, 0.0942, 0.6748], ["O", 0.8762, 0.316, 0.6836], ["O", 0.0136, 0.1957, 0.765], ["O", 0.6738, 0.8377, 0.678], ["O", 0.7731, 0.7746, 0.5066], ["O", 0.4086, 0.9612, 0.5331], ["Hf", 0.5986, 0.7246, 0.5387], ["Hf", 0.239, 0.829, 0.5179], ["Hf", 0.4975, 0.428, 0.7385], ["O", 0.9674, 0.9325, 0.4534], ["O", 0.1159, 0.9587, 0.3717], ["O", 0.5017, 0.1838, 0.827], ["O", 0.7872, 0.9716, 0.4233], ["O", 0.0324, 0.2504, 0.5806], ["Hf", 0.6225, 0.3429, 0.5292], ["Hf", 0.0365, 0.5405, 0.7057], ["O", 0.2085, 0.6418, 0.7511], ["Hf", 0.9293, 0.1571, 0.3946], ["Hf", 0.414, 0.14, 0.6555], ["O", 0.2639, 0.1039, 0.6137], ["O", 0.7509, 0.1581, 0.8021], ["Hf", 0.5887, 0.1212, 0.7701], ["Hf", 0.0984, 0.8371, 0.3111], ["O", 0.9169, 0.7736, 0.3192], ["O", 0.5386, 0.2095, 0.594], ["Hf", 0.2276, 0.395, 0.3718], ["O", 0.0503, 0.672, 0.4989], ["O", 0.1457, 0.2255, 0.6634], ["O", 0.3405, 0.0831, 0.4274], ["O", 0.6356, 0.4923, 0.3698], ["O", 0.6109, 0.3246, 0.4392], ["O", 0.9794, 0.0044, 0.5728], ["Hf", 0.5909, 0.0221, 0.5347], ["Hf", 0.5979, 0.852, 0.417], ["O", 0.6374, 0.0698, 0.6156], ["O", 0.4063, 0.3927, 0.4159], ["O", 0.9502, 0.0325, 0.341], ["O", 0.7651, 0.1442, 0.3566], ["O", 0.3146, 0.3866, 0.7501], ["O", 0.7354, 0.8891, 0.5809], ["Hf", 0.4943, 0.2873, 0.368], ["O", 0.629, 0.0891, 0.2511], ["O", 0.6129, 0.8783, 0.4992], ["H", 0.2468, 0.3358, 0.2643], ["H", 0.64, 0.4062, 0.2815], ["H", 0.5776, 0.9997, 0.2466], ["H", 0.3915, 0.6482, 0.2451], ["H", 0.5365, 0.2767, 0.8255], ["H", 0.8663, 0.5691, 0.9], ["H", 0.0367, 0.2696, 0.7868], ["H", 0.1901, 0.9353, 0.908]]}, "definitions": "The barrier for holes is the channel's valence edge less the insulator's, and that for electrons is the insulator's conduction edge less the channel's. By our own rule, the glass's valence edge passes over one filled level for every 20 anions, which in oxides usually puts it 0.2 to 0.7 eV under the highest, and with nitrogen can put it further. Its conduction edge passes over up to as many empty levels that are spread over fewer than ten atoms.", "run_times": ["r²SCAN and HSE06 on the channel in our DFT code, 2 runs (3 to 12 atoms): 17 to 235 s each on 16 vCPUs (AMD EPYC, Intel Xeon).", "melt, quench and vibrations of the glass with PET-MAD, 6 runs (99 atoms): 858 to 1,550 s each on 4 vCPUs (AMD EPYC, Intel Xeon).", "r²SCAN relaxation of the glass in our DFT code, 6 runs (99 atoms): 121 to 575 s each on 16 vCPUs (AMD EPYC, Intel Xeon).", "levels of the glass in our DFT code, once with HSE06 and twice with dielectric-dependent PBE0, 6 runs (99 atoms): 457 to 883 s each on 16 vCPUs (AMD EPYC, Intel Xeon).", "melt and quench of the film with PET-MAD, 16 runs (147 atoms): 1,958 to 2,576 s each on 4 vCPUs (AMD EPYC).", "relaxation of the sheet on the film with PET-MAD and D3, 16 runs (183 atoms): 486 to 861 s each on 4 vCPUs (AMD EPYC).", "r²SCAN+rVV10 relaxation of the stack in our DFT code, 16 runs (183 atoms): 149 to 481 s each on 16 vCPUs (AMD EPYC, Intel Xeon)."]}